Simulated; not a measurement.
{"formula": "InNb3Te3", "space_group": "P2_1/m", "property": "plasma frequency and Fermi velocity", "method": {"name": "r²SCAN+rVV10", "program": "The DFT code and BoltzTraP2 26.3.1", "known_error": "In our tests on 28 metals, its plasma frequencies missed the measured ones by 13% in the median and were mostly too high, most of all in the magnets Fe and FeSn, at 1.7 and 2.6 times the measured."}, "notes": ["BoltzTraP2 interpolated the bands from 1220 irreducible k-points. The sums over the Fermi surface are at 300 K, without spin–orbit coupling. The plasma frequency is Drude's, unscreened. All electrons are taken to have one mean free path λ, which isn't calculated. Correlations that make electrons heavier are left out."], "structure": {"cell": {"a": 9.056, "b": 4.86, "c": 9.152, "beta": 119.1}, "sites": [["In", "2e", 0.1959, 0.25, 0.3546], ["Nb", "2e", 0.3262, 0.25, 0.0558], ["Nb", "2e", 0.4642, 0.25, 0.8497], ["Nb", "2e", 0.7262, 0.25, 0.1617], ["Te", "2e", 0.0986, 0.25, 0.6987], ["Te", "2e", 0.5981, 0.25, 0.3881], ["Te", "2e", 0.8141, 0.25, 0.9066]], "relaxed_in": "r²SCAN+rVV10", "starting_structure": "a calculated one from the Open Quantum Materials Database"}, "values": {"plasma_frequency_eV": 1.4, "rms_fermi_velocity_1e5_m_per_s": 2.27, "resistivity_times_mean_free_path_1e-16_ohm_m2": 63.3, "lowest_plasma_frequency_eV": 0.94, "highest_plasma_frequency_eV": 1.87, "resistivity_times_mean_free_path_along_best_axis_1e-16_ohm_m2": 38.2, "resistivity_times_mean_free_path_along_worst_axis_1e-16_ohm_m2": 120}, "ground_state": {"method": "r²SCAN+rVV10", "program": "dft", "energy_above_hull_meV_per_atom": 65, "magnetic_order": "none"}, "notes_on_the_results": {"notes": ["The plasma frequency is 1.87 eV along b, 1.22 at 8° from [10−1] and 0.94 at 7° from [101], with a root mean square of 1.40. On their own k-mesh, these sums have 0.37 states per eV and atom at the Fermi level.", "The resistivity times λ is 38.2 × 10⁻¹⁶ Ω m² along b, 77.5 at 6° from [10−1] and 120 at 5° from [101], with a harmonic mean of 63.3."]}, "run_times": {"this_property": ["r²SCAN+rVV10 single point with band energies, 7 runs (14 atoms, 120 k-points): from 14 s (bands at 64 k-points) to 64 s (bands at 1,220 k-points) on 16 vCPUs (AMD EPYC), summing to 4.5 min.", "BoltzTraP2, band interpolation and Boltzmann transport, 4 runs (14 atoms, 6 bands): from 2 s (172 irreducible k-points) to 7 s (1,220 irreducible k-points) on 4 vCPUs (Intel Xeon), summing to 15 s.", "Together these used 74 vCPU-minutes."]}}